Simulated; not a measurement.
{"formula": "LaNiIO6", "space_group": "P312", "property": "refractive index and optical absorption", "method": {"name": "r²SCAN by independent particles, moved to HSE06's gap, without excitons, local fields, phonons or spin–orbit coupling", "program": "dft", "known_error": "We have no test on magnets, and in our tests on 54 other crystals with direct gaps over 1.2 eV, it missed the refractive index measured below the gap by 3% on average."}, "notes": ["In a magnet one shift for all transitions is crude, and those within an ion's own shell, which colour many such crystals, are missing. If p, d or f levels of I form a band edge, spin–orbit coupling mixes them, which can brighten a weak or forbidden transition, though not one that parity forbids. r²SCAN misplaces the f levels of La, so the transitions from or to them are unreliable.", "The onsets share the error of HSE06's gap. In our tests on 44 magnetic insulators of 3d metals, HSE06 missed the measured gap, mostly an edge of absorption, by 0.7 eV on average, and was usually too wide.", "The remaining notes are on the crystal's structure and ground state.", "r²SCAN can choose the wrong magnetic order, or give one to a crystal that really has none."], "caution": "Some of these results are doubtful; see the notes after them.", "values": {"refractive_index_at_long_wavelengths": 1.91, "electronic_permittivity": 3.66, "refractive_index_at_589_nm": 1.95, "refractive_index_at_589_nm_by_polarisation": {"across c": 1.96, "along c": 1.92}, "birefringence_at_long_wavelengths": 0.039, "birefringence_at_589_nm": 0.046, "abbe_number": 37, "onset_of_direct_absorption_at_1_per_μm_eV": 4.31, "onset_above_band_gap_eV": 0.37, "onset_of_direct_absorption_at_10_per_μm_eV": 4.5, "direct_absorption_at_589_nm_per_μm": 0, "efficiency_of_an_ideal_solar_cell_0.5_μm_thick_by_direct_absorption_percent": 0.0}, "structure": {"cell": {"a": 5.194, "c": 5.175}, "sites": [["La", "1a", 0, 0, 0], ["Ni", "1d", "1/3", "2/3", 0.5], ["I", "1f", "2/3", "1/3", 0.5], ["O", "6l", 0.3807, 0.024, 0.7078]], "relaxed_in": "r²SCAN", "starting_structure": "a calculated one from the Alexandria database"}, "ground_state": {"method": "r²SCAN", "program": "dft", "energy_above_hull_meV_per_atom": 0, "magnetic_order": "antiferromagnetic"}, "notes_on_the_results": {"notes": ["Every transition is moved up by 1.54 eV, which makes the least direct gap 3.97 eV, as in HSE06. The band gap in HSE06 is 3.94 eV, and without phonons nothing is absorbed between the two.", "The transition across r²SCAN's least direct gap is forbidden or nearly so: its Kane energy 2|p|²/m is under 0.01 eV. The first transition at that point whose mean Kane energy is 1 eV or more lies 2.04 eV higher.", "Direct absorption that is under 1 per μm, but can still matter in a thick piece, begins at the least direct gap of 3.97 eV.", "The polarisations' onsets lie close together: their spread, from where one reaches 1 per μm to where all do, is 0.04 eV.", "Up to 11 eV, the mean ε₂, smoothed by 0.1 eV, has peaks of 1.0 at 4.6 eV, 0.56 at 5.3 eV and 3.8 at 6.9 eV.", "The order of its spins splits polarisations that the given structure makes alike, so the spread of the onsets is unsure, and the birefringence may owe something to that order.", "The remaining notes are on the crystal's structure and ground state.", "Without a U, the gap in r²SCAN of a compound with moments on an open d shell can be several times too narrow."]}, "run_times": {"this_property": ["HSE06 single point with band energies (36 atoms, 16 k-points, bands at 4 k-points, spin-polarised): 5.7 min on 16 vCPUs (Intel Xeon).", "r²SCAN single point with independent-particle optics (36 atoms, 128 k-points, 337 bands, k·p interpolation between the k-points, spin-polarised): 5.0 min on 16 vCPUs (Intel Xeon).", "r²SCAN single point with independent-particle optics (36 atoms, 128 k-points, 1 k-point for the optics, 119 empty bands, spin-polarised): 3.2 min on 16 vCPUs (Intel Xeon).", "Together these used 3.7 vCPU-hours."]}}